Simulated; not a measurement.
{"formula": "Cs2PtI2Br4", "space_group": "I4/mmm", "property": "spin–orbit splittings at the band edges", "method": {"name": "r²SCAN with spin–orbit coupling", "program": "dft", "known_error": "In our tests on 11 semiconductors with no atom heavier than tellurium, r²SCAN's split-off energies were typically 5% under the measured ones (in Carrier and Wei, arXiv:cond-mat/0403409), while its gaps are usually too narrow, and its spin splittings have had only one test against measurement (Sakano et al., arXiv:1205.3005)."}, "notes": ["The bands, and so the gap, were made self-consistent with spin–orbit coupling, with no atom moved.", "The crystal has an inversion, which with time reversal keeps every level twofold, so no band's spins are split.", "Coordinates of k are in the reciprocal axes of the conventional cell.", "The remaining notes are on the crystal's structure and ground state.", "With spin–orbit coupling a gap in r²SCAN+rVV10 is usually too narrow, so it needn't be nearer the real one than the gap without."], "caution": "The crystal's structure or ground state is in some doubt; see the notes after the results.", "values": {"r²SCAN_gap_without_the_coupling_eV": 0.82, "r²SCAN_gap_with_the_coupling_eV": 0.64, "valence_top_at": "Γ", "conduction_bottom_at": "zone-boundary point k = (0, 0, 1)", "valence_spin_splitting_meV": 0, "valence_spin_splitting_coefficient_α_eV_Å": 0, "conduction_spin_splitting_meV": 0, "conduction_spin_splitting_coefficient_α_eV_Å": 0}, "structure": {"cell": {"a": 7.903, "c": 10.229}, "sites": [["Cs", "4d", 0, 0.5, 0.25], ["Pt", "2a", 0, 0, 0], ["I", "4e", 0, 0, 0.2627], ["Br", "8h", 0.2231, 0.2231, 0]], "relaxed_in": "r²SCAN+rVV10", "starting_structure": "a calculated one from the Alexandria database"}, "ground_state": {"method": "r²SCAN+rVV10", "program": "dft", "energy_above_hull_meV_per_atom": 5, "magnetic_order": "none"}, "notes_on_the_results": {"notes": ["Without the coupling, neither edge is a threefold level that lies clear of the other bands, so no split-off energy is given.", "The remaining notes are on the crystal's structure and ground state.", "In our tests on compounds of Rh, Ir, Pd, Pt or Au with oxygen or a halogen, so narrow a gap in r²SCAN+rVV10 was typically 45 to 65% narrower than HSE06's, which may itself be too wide."]}, "run_times": {"this_property": ["r²SCAN single point, 2 runs (9 atoms): 6 s (3×3×3 k-mesh) and 15 s (5×5×5 k-mesh) on 4 vCPUs (Intel Xeon).", "r²SCAN single point with band energies, 3 runs (9 atoms, 75 k-points): from 14 s (bands at 24 k-points) to 36 s (bands at 60 k-points) on 4 vCPUs (Intel Xeon), summing to 71 s.", "r²SCAN+SOC single point with band energies (9 atoms, 75 k-points, with a search for the band edges over many further k-points): 15 s on 16 vCPUs (AMD EPYC).", "Together these used 10 vCPU-minutes."]}}